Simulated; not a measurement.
{"formula": "Fe3Ge", "space_group": "Pm-3m", "property": "barrier to an atom's migration", "of": {"atom": "Fe", "mechanism": "interstitial", "path": "the easiest"}, "method": {"name": "r²SCAN in a supercell, on paths from nudged elastic bands in the learned potential PET-OMat", "program": "The DFT code, with UPET 0.3.1 and ASE 3.30 for the paths", "known_error": ""}, "notes": ["The barrier is the least energy, above the lowest form of one isolated interstitial, at which the hops that were found join into an endless path. The energy to make the interstitial, its binding to other defects, and zero-point motion are left out.", "The supercell has 64 atoms and repeats every 10.4 Å, with the crystal's lattice held. The interstitial is neutral, since the crystal is a metal.", "The potential's own figures, the hops' lengths and the size corrections come from structures that the learned potential PET-OMat relaxed and DFT didn't. The potential was trained on PBE.", "Each energy has its own size correction, for the strain between the defect and its periodic copies, which the potential finds in a cell of 256 atoms.", "The search follows a limited number of forms and hops, and can miss a lower path.", "Fixed settings of the search for hops, unless a run says otherwise: BFGS relaxes the defect's forms to 0.015 eV/Å or for 150 steps, whichever comes first. Each hop is first relaxed halfway along, in up to 5 of the roomiest ways past the atoms in between. Only hops that may bear on a barrier, and a few more, get a band, by one of those ways. Another way gets one only if its middle lies below that band's top, so a lower way can be missed. A band starts with 5 to 9 images between its ends, and has springs of 1 eV/Å² and the improved tangent. FIRE moves it to 0.3 eV/Å or for 25 steps, and then, with its top image climbing and looser limits for the others, to 0.04 eV/Å or for 80 steps. A band that passes a resting place is split there. A top image that hasn't settled is then moved on its own, by BFGS. A hop is given up if its ends relax to other places, if over 0.12 eV/Å is left on its top image, or if an atom jumps over 2.2 Å between images. In a larger cell BFGS relaxes each form and saddle to 0.01 eV/Å or for 110 steps, with a saddle kept from moving along its unstable mode, or along its band if none is found. It counts as lost there if its fastest atom's distance to one of its 4 nearest neighbours changes by over 0.3 Å. Any band still running 120 minutes into the search is stopped, and so is any relaxation at 180 minutes.", "Fixed settings of the denser bands in PET-OMat: up to 12 hops that still have no saddle, and may decide the easiest path or the barrier that was asked for, get such bands from two starts, and keep the lower. Those have 7 to 35 images between their ends, whatever number the run has set, and springs of 5 eV/Å². FIRE moves them whole for up to 250 steps, and only then do their top images climb, by BFGS. They are given up 220 minutes into the search, and in this potential the search's other two limits on time are 180 minutes longer than usual.", "Fixed settings of DFT's correction of a hop: it takes up to 10 quasi-Newton steps, which start from the potential's force constants and move no atom over 0.2 Å. They end once the next is predicted to change the energy by under 0.02 eV, or 0.06 after the last that is allowed, and that change is added. A saddle whose first forces reach 0.15 eV/Å (rms) is also tested by a step off it, if any step is left.", "The remaining notes are on the crystal's structure and ground state.", "r²SCAN can give a metal moments that are too large, or that the real one lacks, and can choose the wrong order."], "caution": "Some of these results are doubtful; see the notes after them.", "values": {"barrier_eV": 0.4, "path_crosses_the_crystal": "in the ac plane", "hops_calculated_in_DFT": [{"between": "form A and form A", "atoms_move_by_Å": [1.2, 0.99, 0.99], "saddle_above_the_lowest_form_eV": 0.4}], "neighbours_of_the_atom_that_moves_farthest": {"at_the_limiting_saddle": "4 Fe at 2.12 to 2.32 Å and 2 Ge at 2.23 Å", "nearest_other_atom_there": "Fe at 2.64 Å"}, "size_correction_in_the_barrier_eV": 0.02, "by_the_learned_potential_alone": {"barrier_eV": 0.32, "energies_along_the_limiting_hop_without_size_correction_eV": [0.0, 0.08, 0.23, 0.3, 0.24, 0.09, 0.01], "limiting_hop_bows_by_Å": 0.0}}, "structure": {"cell": {"a": 3.663}, "sites": [["Fe", "3c", 0, 0.5, 0.5], ["Ge", "1a", 0, 0, 0]], "relaxed_in": "r²SCAN", "starting_structure": "a calculated one from the Materials Project"}, "ground_state": {"method": "r²SCAN", "program": "dft", "energy_above_hull_meV_per_atom": 0, "magnetic_order": "ferromagnetic"}, "notes_on_the_results": {"notes": ["As the potential relaxes it, without DFT, the interstitial can rest in several forms. Form A is a pair of Fe atoms 1.97 Å apart, in place of one on a site of Fe. Form B, which is 0.37 eV higher, is a pair of Fe atoms 1.95 Å apart, in place of one on a site of Fe.", "The supercell's net moment is 123.9 μB with the interstitial at rest, and 126.3 at the saddle, where the moving Fe has 1.9. Each was started from one pattern of spins, and other states of the spins or orbitals, which weren't searched, could shift the barrier.", "On the potential's interstitial and saddle, r²SCAN found forces of 0.15 eV/Å (rms). Relaxing them in r²SCAN moved atoms by up to 0.14 Å. That took 1 step for the interstitial and 1 step for the saddle.", "Of 9 candidate hops, the potential has a finished band for 7. The search dropped 1 of the 9 beforehand, for lying over about 5 eV halfway or for sliding to another resting place. With no correction for the cell's size, it has the limiting hop's top at 0.30 eV. The lowest hops that this calculation left to the potential are one from form B to form B, in which 3 atoms move together, by 1.20, 0.98 and 0.98 Å, with its top at 0.69 eV; one from form A to form B, in which 3 atoms move together, by 2.24, 0.99 and 0.98 Å, at 1.02 eV; one from form A to form A, in which the interstitial only turns in place, 2 atoms moving by 1.39 and 1.39 Å, at 1.02 eV. Those with no finished band include one from form A to form A, in which 3 atoms move, by 2.24, 0.99 and 0.99 Å, whose roughly relaxed middle lies at 1.09 eV.", "No barrier is given for all three directions, since one candidate hop's saddle wasn't reached or wasn't sought, and the learned potential's rough energy halfway along it, 1.09 eV in this supercell, leaves open that this hop gives a lower path, once 0.26 eV is allowed for that energy's error.", "For such a defect a potential can be much farther from DFT than for a simple ion in a salt. To the potential this lattice is stretched, with a mean tension of 3.4 GPa, which can shift its own values. PET-OMat takes no spins as input, and learned mostly from parallel ones.", "In the supercell the potential has 0.30 eV for the saddle that limits its own easiest path, and on the same structures, with no atom moved, a second potential, MACE-MPA-0, has 0.23 eV."]}, "run_times": {"this_property": ["The learned potential PET-OMat, relaxations and nudged elastic bands for an interstitial's hops, then single points of the smaller cell in MACE-MPA-0 (65 atoms, at least 7 paths, minima and saddles relaxed again with 257 atoms): 8.3 min on 16 vCPUs (Intel Xeon).", "The learned potential PET-OMat, finite-difference Hessian to precondition DFT's steps, 2 runs (65 atoms): 51 to 53 s each on 4 vCPUs (AMD EPYC).", "r²SCAN single point, 5 runs (65 atoms, 4×4×4 k-mesh, spin-polarised): 1.8 to 6.5 min each on 16 vCPUs (AMD EPYC), summing to 19 min.", "Together these used 7.4 vCPU-hours."]}}